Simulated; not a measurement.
{"material": "amorphous Ge₄₄Sb₁₄Te₃₁Se₁₁", "nominal_atomic_percent": {"Ge": 44.0, "Sb": 14.0, "Se": 11.0, "Te": 31.0}, "how_its_cells_were_made": "A learned potential (a NEP) cooled 6 melts of about 100 atoms (starting temperature 1200 K) at 0.7 K/ps, under 0.3 GPa, and another, PET-MAD, annealed them. VASP, in r²SCAN+rVV10 without spin, then relaxed each glass's atoms and volume at 0 K. The melts were cooled under a load, which was chosen to bring six trial glasses near their measured densities. So fast a quench leaves more disorder than a real glass has, and the composition may really crystallise or unmix.", "cell": "Number 4 of 6. One cell's values scatter about the glass's.", "atoms_in_the_cell": {"Ge": 44, "Sb": 14, "Se": 11, "Te": 31}, "structure": {"method": "A learned potential's quench, last relaxed in r²SCAN+rVV10 by our DFT code.", "cubic_cell_side_angstrom": 14.365, "positions_angstrom": {"Ge": [[8.42, 2.04, 11.05], [10.62, 8.21, 7.04], [1.61, 3.24, 5.47], [11.82, 2.42, 13.26], [12.57, 4.98, 5.86], [8.07, 1.04, 3.11], [7.17, 5.53, 3.15], [10.36, 4.17, 5.21], [4.05, 2.3, 3.0], [10.13, 3.04, 7.49], [9.27, 5.9, 9.83], [0.33, 7.92, 7.09], [2.67, 1.58, 10.97], [11.01, 9.72, 2.86], [2.28, 14.31, 8.44], [4.05, 13.36, 14.02], [11.65, 3.15, 9.45], [6.17, 0.09, 5.85], [9.87, 8.37, 4.66], [0.27, 14.12, 12.78], [5.94, 0.71, 14.12], [2.67, 6.9, 6.79], [10.72, 11.41, 13.26], [7.88, 11.17, 2.74], [5.0, 3.34, 5.11], [12.31, 9.51, 10.01], [11.02, 13.46, 9.92], [4.14, 8.73, 9.83], [9.47, 6.07, 3.79], [11.7, 5.56, 9.75], [6.16, 0.91, 11.58], [13.89, 11.55, 6.81], [10.91, 1.45, 11.1], [9.04, 13.14, 3.88], [1.06, 3.54, 10.88], [4.07, 6.26, 1.14], [2.55, 10.11, 13.28], [12.52, 6.72, 7.65], [13.66, 4.0, 12.56], [13.87, 3.06, 6.67], [13.97, 2.69, 9.06], [7.34, 3.3, 2.14], [2.44, 7.44, 11.21], [6.06, 6.73, 11.62]], "Sb": [[0.08, 10.53, 3.11], [13.8, 3.47, 2.1], [3.46, 10.72, 7.91], [8.45, 10.05, 10.12], [9.7, 3.22, 0.75], [2.46, 12.97, 1.89], [5.15, 3.13, 0.69], [5.28, 12.62, 11.21], [12.98, 0.5, 6.18], [6.14, 11.86, 8.51], [1.44, 1.7, 3.34], [4.14, 10.74, 2.68], [13.62, 5.96, 3.62], [8.54, 6.16, 12.48]], "Se": [[5.26, 14.3, 8.04], [0.78, 8.58, 12.44], [4.82, 2.71, 10.78], [8.57, 7.34, 8.01], [12.45, 6.04, 11.96], [7.07, 2.29, 5.78], [7.62, 12.63, 5.85], [9.27, 9.88, 1.28], [3.48, 2.92, 6.92], [13.56, 9.38, 5.4], [7.89, 3.6, 12.85]], "Te": [[12.76, 0.36, 0.23], [2.52, 12.49, 10.54], [10.21, 0.49, 6.95], [8.78, 12.5, 11.54], [10.75, 5.88, 1.52], [11.94, 12.07, 3.61], [12.96, 8.81, 1.43], [5.61, 5.85, 5.24], [2.38, 1.29, 13.68], [13.82, 0.05, 8.92], [5.39, 6.5, 9.12], [7.5, 9.38, 4.77], [10.74, 2.15, 3.48], [10.73, 10.68, 8.05], [5.8, 9.35, 11.89], [6.09, 11.34, 0.75], [2.64, 8.73, 1.38], [0.68, 11.83, 14.34], [0.49, 9.89, 8.82], [3.56, 9.1, 5.52], [8.48, 0.21, 0.49], [5.13, 14.27, 3.41], [12.77, 11.82, 11.38], [7.94, 3.7, 8.94], [3.85, 5.73, 12.78], [1.94, 12.77, 6.11], [0.68, 5.05, 0.16], [10.14, 8.91, 12.13], [6.59, 7.12, 1.15], [1.38, 5.75, 9.52], [1.96, 5.68, 4.44]]}}, "density": {"method": "The volume that VASP's r²SCAN+rVV10 gave after the learned potential's quench.", "known_error": "It was about 4% under the measured density in 32 chalcogenide glasses and films.", "g_per_cm3": 5.45}, "thermal_conductivity": {"method": "Calculated by the harmonic theory of Allen and Feldman, in r²SCAN+rVV10 without spin, by our plane-wave PAW DFT code. That relaxed the cell's atoms again at its volume, to 0.003 eV/Å, and found its force constants by perturbation theory, at 300 eV and Γ. They were interpolated to 4×4×4 wavevectors. The long-ranged forces of the Born charges are left out in this cell, where the filled and empty levels at that k-point, which may be a defect's, lie within 0.5 eV, and the levels there are smeared by 0.05 eV. A mode's diffusivity sums its couplings to the others by the heat flux, and we gave that sum's delta function a Gaussian's standard deviation of 0.35 meV, which is four spacings of the lower half of the modes. The modes have Bose–Einstein statistics, and the structure is frozen at every temperature. Anharmonicity, the long free paths of sound waves, any electrons' heat and a film's interfaces are left out.", "known_error": "It usually reads low, and it failed its check on changes. For about 35 chalcogenide glasses and films at room temperature, it gave a median of about 0.75 of the measured value, and 0.6 to 1.15 for eight in ten. Most bulk selenides read about 0.7, as did Ge₂Sb₂Te₅, the best-measured film, while one laboratory's films and two Te-rich glasses mostly read high. It followed the changes among bulk Ge–Ga–Se glasses, but among like tellurides it did worse than assuming none. Other temperatures are unchecked, and many such glasses soften or crystallise below 600 K.", "cautions": ["Some of these results are doubtful; see the notes after them."], "at_300_k_w_per_m_k": 0.167, "along_x_y_and_z_at_300_k_w_per_m_k": [0.189, 0.154, 0.158], "by_temperature_w_per_m_k": {"100 K": 0.154, "150 K": 0.162, "200 K": 0.165, "250 K": 0.166, "300 K": 0.167, "400 K": 0.168, "500 K": 0.168, "600 K": 0.169}, "notes_on_the_results": {"cautions": ["In this cell, some interpolated modes away from Γ are imaginary, and are left out."]}}, "run_times": ["r²SCAN+rVV10 relaxation, perturbation theory and Allen–Feldman sums in our DFT code (100 atoms): 959 s on 16 vCPUs (AMD EPYC)."]}